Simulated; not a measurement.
{"formula": "Y2WO6", "space_group": "P2/c", "property": "shifts of the vibrations at Γ with pressure", "method": {"name": "harmonic modes at Γ, from force constants by perturbation theory in r²SCAN, in cells with 2% less and more volume, with the shape and atoms relaxed", "program": "The DFT code, with our own scripts for the modes and their slopes", "known_error": "In our tests on 14 insulators without moments, half of 62 measured slopes, all under 10 cm⁻¹ per GPa, were met within 0.4, and nine in ten within 1.1."}, "notes": ["A Grüneisen parameter is −d ln ν/d ln V, and a slope is that times the frequency over the bulk modulus, both at zero pressure and 0 K.", "In our tests, two codes' Grüneisen parameters differed by up to 0.15 for lines above 170 cm⁻¹, and mostly by up to 0.4 for those from 90 to 150, and none under 90 was compared. For a line near 90 cm⁻¹ that pressure softens fast, they were −5.9 and −4.4.", "Polar modes are taken at their transverse frequencies.", "The cell's angles change too, so the axes' changes needn't add up to the volume's.", "The values leave out spin–orbit coupling.", "The remaining notes are on the crystal's structure and ground state.", "In a wide-gap oxide of Ti, V, Nb, Ta, Mo or W, the gap in r²SCAN is typically 0 to 15% below the measured edge of absorption, by our tests."], "values": {"highest_mode_slope_cm-1_per_GPa": 3.4, "highest_mode_gruneisen_parameter": 0.67, "least_gruneisen_parameter_of_modes_from_50_cm-1": -0.7, "modes": [{"frequency_cm-1": 78, "symmetry": "Bg", "allowed_in": "Raman", "gruneisen_parameter": 1.3, "slope_cm-1_per_GPa": 0.6, "kinetic_energy_and_motion": "W 50%, Y 38%; shifts WO₆ groups"}, {"frequency_cm-1": 79, "symmetry": "Ag", "allowed_in": "Raman", "gruneisen_parameter": -0.7, "slope_cm-1_per_GPa": -0.3, "kinetic_energy_and_motion": "W 40%, Y 39%, O 20%"}, {"frequency_cm-1": 95, "symmetry": "Bu", "allowed_in": "infrared", "gruneisen_parameter": 1.9, "slope_cm-1_per_GPa": 1.1, "kinetic_energy_and_motion": "Y 42%, W 41%, O 17%"}, {"frequency_cm-1": 96, "symmetry": "Au", "allowed_in": "infrared", "gruneisen_parameter": 0.6, "slope_cm-1_per_GPa": 0.3, "kinetic_energy_and_motion": "W 51%, Y 39%"}, {"frequency_cm-1": 103, "symmetry": "Bg", "allowed_in": "Raman", "gruneisen_parameter": 0.2, "slope_cm-1_per_GPa": 0.1, "kinetic_energy_and_motion": "Y 52%, W 29%, O 19%"}, {"frequency_cm-1": 105, "symmetry": "Ag", "allowed_in": "Raman", "gruneisen_parameter": 1.7, "slope_cm-1_per_GPa": 1.1, "kinetic_energy_and_motion": "W 56%, Y 31%; shifts WO₆ groups"}, {"frequency_cm-1": 118, "symmetry": "Ag", "allowed_in": "Raman", "gruneisen_parameter": 1.1, "slope_cm-1_per_GPa": 0.8, "kinetic_energy_and_motion": "W 57%, Y 31%; shifts WO₆ groups"}, {"frequency_cm-1": 127, "symmetry": "Bg", "allowed_in": "Raman", "gruneisen_parameter": 2.0, "slope_cm-1_per_GPa": 1.5, "kinetic_energy_and_motion": "Y 50%, W 41%"}, {"frequency_cm-1": 134, "symmetry": "Bu", "allowed_in": "infrared", "gruneisen_parameter": 1.6, "slope_cm-1_per_GPa": 1.4, "kinetic_energy_and_motion": "Y 69%, O 19%"}, {"frequency_cm-1": 140, "symmetry": "Ag", "allowed_in": "Raman", "gruneisen_parameter": 1.0, "slope_cm-1_per_GPa": 0.9, "kinetic_energy_and_motion": "Y 58%, W 26%, O 16%"}, {"frequency_cm-1": 141, "symmetry": "Bg", "allowed_in": "Raman", "gruneisen_parameter": 2.4, "slope_cm-1_per_GPa": 2.0, "kinetic_energy_and_motion": "Y 54%, W 28%, O 18%"}, {"frequency_cm-1": 143, "symmetry": "Au", "allowed_in": "infrared", "gruneisen_parameter": 1.2, "slope_cm-1_per_GPa": 1.1, "kinetic_energy_and_motion": "W 68%, O 17%; shifts WO₆ groups"}, {"frequency_cm-1": 144, "symmetry": "Bu", "allowed_in": "infrared", "gruneisen_parameter": 1.7, "slope_cm-1_per_GPa": 1.5, "kinetic_energy_and_motion": "Y 83%"}, {"frequency_cm-1": 144, "symmetry": "Bg", "allowed_in": "Raman", "gruneisen_parameter": 3.0, "slope_cm-1_per_GPa": 2.6, "kinetic_energy_and_motion": "Y 72%, W 19%"}, {"frequency_cm-1": 153, "symmetry": "Bg", "allowed_in": "Raman", "gruneisen_parameter": 1.9, "slope_cm-1_per_GPa": 1.8, "kinetic_energy_and_motion": "Y 75%, W 15%"}, {"frequency_cm-1": 156, "symmetry": "Bu", "allowed_in": "infrared", "gruneisen_parameter": 1.6, "slope_cm-1_per_GPa": 1.6, "kinetic_energy_and_motion": "Y 52%, W 28%, O 20%"}, {"frequency_cm-1": 166, "symmetry": "Au", "allowed_in": "infrared", "gruneisen_parameter": 1.1, "slope_cm-1_per_GPa": 1.1, "kinetic_energy_and_motion": "Y 53%, O 34%"}, {"frequency_cm-1": 168, "symmetry": "Bg", "allowed_in": "Raman", "gruneisen_parameter": 1.7, "slope_cm-1_per_GPa": 1.7, "kinetic_energy_and_motion": "Y 66%, W 21%"}, {"frequency_cm-1": 170, "symmetry": "Bu", "allowed_in": "infrared", "gruneisen_parameter": 1.76, "slope_cm-1_per_GPa": 1.8, "kinetic_energy_and_motion": "Y 53%, O 32%"}, {"frequency_cm-1": 172, "symmetry": "Au", "allowed_in": "infrared", "gruneisen_parameter": 1.3, "slope_cm-1_per_GPa": 1.4, "kinetic_energy_and_motion": "Y 55%, O 25%, W 21%"}, {"frequency_cm-1": 174, "symmetry": "Ag", "allowed_in": "Raman", "gruneisen_parameter": 2.24, "slope_cm-1_per_GPa": 2.4, "kinetic_energy_and_motion": "Y 77%, O 19%"}, {"frequency_cm-1": 179, "symmetry": "Ag", "allowed_in": "Raman", "gruneisen_parameter": 1.9, "slope_cm-1_per_GPa": 2.1, "kinetic_energy_and_motion": "Y 54%, O 26%, W 20%"}, {"frequency_cm-1": 182, "symmetry": "Au", "allowed_in": "infrared", "gruneisen_parameter": 1.41, "slope_cm-1_per_GPa": 1.6, "kinetic_energy_and_motion": "Y 60%, O 22%, W 18%"}, {"frequency_cm-1": 187, "symmetry": "Bu", "allowed_in": "infrared", "gruneisen_parameter": 2.25, "slope_cm-1_per_GPa": 2.6, "kinetic_energy_and_motion": "Y 78%"}, {"frequency_cm-1": 191, "symmetry": "Bg", "allowed_in": "Raman", "gruneisen_parameter": 1.75, "slope_cm-1_per_GPa": 2.0, "kinetic_energy_and_motion": "Y 74%"}, {"frequency_cm-1": 197, "symmetry": "Bu", "allowed_in": "infrared", "gruneisen_parameter": 2.0, "slope_cm-1_per_GPa": 2.4, "kinetic_energy_and_motion": "Y 58%, O 35%"}, {"frequency_cm-1": 200, "symmetry": "Ag", "allowed_in": "Raman", "gruneisen_parameter": 1.41, "slope_cm-1_per_GPa": 1.7, "kinetic_energy_and_motion": "Y 60%, O 30%"}, {"frequency_cm-1": 203, "symmetry": "Au", "allowed_in": "infrared", "gruneisen_parameter": 1.11, "slope_cm-1_per_GPa": 1.4, "kinetic_energy_and_motion": "Y 56%, O 42%"}, {"frequency_cm-1": 208, "symmetry": "Au", "allowed_in": "infrared", "gruneisen_parameter": 1.67, "slope_cm-1_per_GPa": 2.1, "kinetic_energy_and_motion": "Y 76%, O 19%"}, {"frequency_cm-1": 215, "symmetry": "Bg", "allowed_in": "Raman", "gruneisen_parameter": 1.95, "slope_cm-1_per_GPa": 2.6, "kinetic_energy_and_motion": "Y 66%, O 23%"}, {"frequency_cm-1": 223, "symmetry": "Ag", "allowed_in": "Raman", "gruneisen_parameter": 2.32, "slope_cm-1_per_GPa": 3.2, "kinetic_energy_and_motion": "Y 46%, O 42%; stretches Y–O"}, {"frequency_cm-1": 225, "symmetry": "Bu", "allowed_in": "infrared", "gruneisen_parameter": 1.67, "slope_cm-1_per_GPa": 2.3, "kinetic_energy_and_motion": "Y 70%, O 21%"}, {"frequency_cm-1": 236, "symmetry": "Bu", "allowed_in": "infrared", "gruneisen_parameter": 1.23, "slope_cm-1_per_GPa": 1.8, "kinetic_energy_and_motion": "O 70%, Y 20%"}, {"frequency_cm-1": 239, "symmetry": "Ag", "allowed_in": "Raman", "gruneisen_parameter": 1.75, "slope_cm-1_per_GPa": 2.6, "kinetic_energy_and_motion": "O 75%, Y 23%"}, {"frequency_cm-1": 239, "symmetry": "Bg", "allowed_in": "Raman", "gruneisen_parameter": 1.42, "slope_cm-1_per_GPa": 2.1, "kinetic_energy_and_motion": "O 88%"}, {"frequency_cm-1": 244, "symmetry": "Au", "allowed_in": "infrared", "gruneisen_parameter": 1.09, "slope_cm-1_per_GPa": 1.6, "kinetic_energy_and_motion": "O 53%, Y 35%"}, {"frequency_cm-1": 252, "symmetry": "Bg", "allowed_in": "Raman", "gruneisen_parameter": 1.74, "slope_cm-1_per_GPa": 2.7, "kinetic_energy_and_motion": "Y 71%, O 22%"}, {"frequency_cm-1": 255, "symmetry": "Au", "allowed_in": "infrared", "gruneisen_parameter": 1.12, "slope_cm-1_per_GPa": 1.8, "kinetic_energy_and_motion": "O 58%, Y 25%, W 16%"}, {"frequency_cm-1": 266, "symmetry": "Bu", "allowed_in": "infrared", "gruneisen_parameter": 1.24, "slope_cm-1_per_GPa": 2.0, "kinetic_energy_and_motion": "O 73%, Y 17%; turns WO₆ groups"}, {"frequency_cm-1": 268, "symmetry": "Ag", "allowed_in": "Raman", "gruneisen_parameter": 1.76, "slope_cm-1_per_GPa": 2.9, "kinetic_energy_and_motion": "O 84%; bends WO₆ groups"}, {"frequency_cm-1": 273, "symmetry": "Bg", "allowed_in": "Raman", "gruneisen_parameter": 1.92, "slope_cm-1_per_GPa": 3.2, "kinetic_energy_and_motion": "O 85%; stretches Y–O"}, {"frequency_cm-1": 280, "symmetry": "Au", "allowed_in": "infrared", "gruneisen_parameter": 1.2, "slope_cm-1_per_GPa": 2.1, "kinetic_energy_and_motion": "O 92%; turns WO₆ groups"}, {"frequency_cm-1": 280, "symmetry": "Ag", "allowed_in": "Raman", "gruneisen_parameter": 1.8, "slope_cm-1_per_GPa": 3.1, "kinetic_energy_and_motion": "O 67%, Y 22%"}, {"frequency_cm-1": 285, "symmetry": "Bu", "allowed_in": "infrared", "gruneisen_parameter": 1.53, "slope_cm-1_per_GPa": 2.7, "kinetic_energy_and_motion": "O 76%, Y 16%; bends WO₆ groups"}, {"frequency_cm-1": 286, "symmetry": "Au", "allowed_in": "infrared", "gruneisen_parameter": 1.77, "slope_cm-1_per_GPa": 3.1, "kinetic_energy_and_motion": "O 84%; stretches Y–O"}, {"frequency_cm-1": 289, "symmetry": "Bg", "allowed_in": "Raman", "gruneisen_parameter": 1.09, "slope_cm-1_per_GPa": 1.9, "kinetic_energy_and_motion": "O 77%, Y 19%"}, {"frequency_cm-1": 295, "symmetry": "Bu", "allowed_in": "infrared", "gruneisen_parameter": 1.28, "slope_cm-1_per_GPa": 2.3, "kinetic_energy_and_motion": "O 90%; bends WO₆ groups"}, {"frequency_cm-1": 296, "symmetry": "Ag", "allowed_in": "Raman", "gruneisen_parameter": 1.23, "slope_cm-1_per_GPa": 2.2, "kinetic_energy_and_motion": "O 60%, Y 26%"}, {"frequency_cm-1": 303, "symmetry": "Bu", "allowed_in": "infrared", "gruneisen_parameter": 1.3, "slope_cm-1_per_GPa": 2.4, "kinetic_energy_and_motion": "O 74%, Y 21%; stretches Y–O"}, {"frequency_cm-1": 308, "symmetry": "Bg", "allowed_in": "Raman", "gruneisen_parameter": 1.53, "slope_cm-1_per_GPa": 2.9, "kinetic_energy_and_motion": "O 87%; turns WO₆ groups"}, {"frequency_cm-1": 316, "symmetry": "Au", "allowed_in": "infrared", "gruneisen_parameter": 1.1, "slope_cm-1_per_GPa": 2.1, "kinetic_energy_and_motion": "O 86%; bends WO₆ groups"}, {"frequency_cm-1": 324, "symmetry": "Au", "allowed_in": "infrared", "gruneisen_parameter": 1.52, "slope_cm-1_per_GPa": 3.0, "kinetic_energy_and_motion": "O 93%; stretches Y–O"}, {"frequency_cm-1": 324, "symmetry": "Bu", "allowed_in": "infrared", "gruneisen_parameter": 1.41, "slope_cm-1_per_GPa": 2.8, "kinetic_energy_and_motion": "O 64%, W 22%"}, {"frequency_cm-1": 336, "symmetry": "Ag", "allowed_in": "Raman", "gruneisen_parameter": 1.47, "slope_cm-1_per_GPa": 3.0, "kinetic_energy_and_motion": "O 97%; bends WO₆ groups"}, {"frequency_cm-1": 342, "symmetry": "Bg", "allowed_in": "Raman", "gruneisen_parameter": 1.68, "slope_cm-1_per_GPa": 3.5, "kinetic_energy_and_motion": "O 94%; stretches Y–O"}, {"frequency_cm-1": 352, "symmetry": "Bu", "allowed_in": "infrared", "gruneisen_parameter": 1.69, "slope_cm-1_per_GPa": 3.7, "kinetic_energy_and_motion": "O 82%; bends WO₆ groups"}, {"frequency_cm-1": 360, "symmetry": "Bg", "allowed_in": "Raman", "gruneisen_parameter": 1.15, "slope_cm-1_per_GPa": 2.5, "kinetic_energy_and_motion": "O 80%; bends WO₆ groups"}, {"frequency_cm-1": 363, "symmetry": "Ag", "allowed_in": "Raman", "gruneisen_parameter": 1.42, "slope_cm-1_per_GPa": 3.2, "kinetic_energy_and_motion": "O 95%; turns WO₆ groups"}, {"frequency_cm-1": 372, "symmetry": "Bg", "allowed_in": "Raman", "gruneisen_parameter": 1.65, "slope_cm-1_per_GPa": 3.8, "kinetic_energy_and_motion": "O 96%; bends WO₆ groups"}, {"frequency_cm-1": 379, "symmetry": "Bu", "allowed_in": "infrared", "gruneisen_parameter": 1.55, "slope_cm-1_per_GPa": 3.6, "kinetic_energy_and_motion": "O 97%; bends WO₆ groups"}, {"frequency_cm-1": 397, "symmetry": "Ag", "allowed_in": "Raman", "gruneisen_parameter": 1.16, "slope_cm-1_per_GPa": 2.8, "kinetic_energy_and_motion": "O 93%"}, {"frequency_cm-1": 397, "symmetry": "Au", "allowed_in": "infrared", "gruneisen_parameter": 1.19, "slope_cm-1_per_GPa": 2.9, "kinetic_energy_and_motion": "O 87%; bends WO₆ groups"}, {"frequency_cm-1": 402, "symmetry": "Au", "allowed_in": "infrared", "gruneisen_parameter": 1.17, "slope_cm-1_per_GPa": 2.9, "kinetic_energy_and_motion": "O 95%; bends WO₆ groups"}, {"frequency_cm-1": 404, "symmetry": "Au", "allowed_in": "infrared", "gruneisen_parameter": 1.46, "slope_cm-1_per_GPa": 3.6, "kinetic_energy_and_motion": "O 92%"}, {"frequency_cm-1": 411, "symmetry": "Bu", "allowed_in": "infrared", "gruneisen_parameter": 1.2, "slope_cm-1_per_GPa": 3.0, "kinetic_energy_and_motion": "O 94%; bends WO₆ groups"}, {"frequency_cm-1": 423, "symmetry": "Bg", "allowed_in": "Raman", "gruneisen_parameter": 1.49, "slope_cm-1_per_GPa": 3.9, "kinetic_energy_and_motion": "O 84%; bends WO₆ groups"}, {"frequency_cm-1": 428, "symmetry": "Ag", "allowed_in": "Raman", "gruneisen_parameter": 1.03, "slope_cm-1_per_GPa": 2.7, "kinetic_energy_and_motion": "O 97%; bends WO₆ groups"}, {"frequency_cm-1": 443, "symmetry": "Ag", "allowed_in": "Raman", "gruneisen_parameter": 1.31, "slope_cm-1_per_GPa": 3.5, "kinetic_energy_and_motion": "O 90%; bends WO₆ groups"}, {"frequency_cm-1": 445, "symmetry": "Bg", "allowed_in": "Raman", "gruneisen_parameter": 1.11, "slope_cm-1_per_GPa": 3.0, "kinetic_energy_and_motion": "O 97%; bends WO₆ groups"}, {"frequency_cm-1": 454, "symmetry": "Bu", "allowed_in": "infrared", "gruneisen_parameter": 1.2, "slope_cm-1_per_GPa": 3.3, "kinetic_energy_and_motion": "O 97%; bends WO₆ groups"}, {"frequency_cm-1": 458, "symmetry": "Bg", "allowed_in": "Raman", "gruneisen_parameter": 1.1, "slope_cm-1_per_GPa": 3.1, "kinetic_energy_and_motion": "O 93%; bends WO₆ groups"}, {"frequency_cm-1": 462, "symmetry": "Au", "allowed_in": "infrared", "gruneisen_parameter": 1.18, "slope_cm-1_per_GPa": 3.3, "kinetic_energy_and_motion": "O 95%; bends WO₆ groups"}, {"frequency_cm-1": 467, "symmetry": "Ag", "allowed_in": "Raman", "gruneisen_parameter": 1.21, "slope_cm-1_per_GPa": 3.5, "kinetic_energy_and_motion": "O 89%; bends WO₆ groups"}, {"frequency_cm-1": 474, "symmetry": "Bu", "allowed_in": "infrared", "gruneisen_parameter": 1.48, "slope_cm-1_per_GPa": 4.3, "kinetic_energy_and_motion": "O 89%; stretches Y–O"}, {"frequency_cm-1": 484, "symmetry": "Au", "allowed_in": "infrared", "gruneisen_parameter": 1.26, "slope_cm-1_per_GPa": 3.7, "kinetic_energy_and_motion": "O 98%; bends WO₆ groups"}, {"frequency_cm-1": 498, "symmetry": "Bg", "allowed_in": "Raman", "gruneisen_parameter": 1.16, "slope_cm-1_per_GPa": 3.5, "kinetic_energy_and_motion": "O 97%; bends WO₆ groups"}, {"frequency_cm-1": 501, "symmetry": "Ag", "allowed_in": "Raman", "gruneisen_parameter": 0.9, "slope_cm-1_per_GPa": 2.8, "kinetic_energy_and_motion": "O 97%; bends WO₆ groups"}, {"frequency_cm-1": 520, "symmetry": "Ag", "allowed_in": "Raman", "gruneisen_parameter": 1.12, "slope_cm-1_per_GPa": 3.6, "kinetic_energy_and_motion": "O 98%; bends WO₆ groups"}, {"frequency_cm-1": 520, "symmetry": "Bg", "allowed_in": "Raman", "gruneisen_parameter": 0.93, "slope_cm-1_per_GPa": 3.0, "kinetic_energy_and_motion": "O 99%; bends WO₆ groups"}, {"frequency_cm-1": 521, "symmetry": "Bu", "allowed_in": "infrared", "gruneisen_parameter": 1.14, "slope_cm-1_per_GPa": 3.6, "kinetic_energy_and_motion": "O 99%; bends WO₆ groups"}, {"frequency_cm-1": 524, "symmetry": "Au", "allowed_in": "infrared", "gruneisen_parameter": 1.15, "slope_cm-1_per_GPa": 3.7, "kinetic_energy_and_motion": "O 97%; bends WO₆ groups"}, {"frequency_cm-1": 549, "symmetry": "Ag", "allowed_in": "Raman", "gruneisen_parameter": 1.1, "slope_cm-1_per_GPa": 3.7, "kinetic_energy_and_motion": "O 98%; stretches Y–O"}, {"frequency_cm-1": 550, "symmetry": "Bu", "allowed_in": "infrared", "gruneisen_parameter": 1.07, "slope_cm-1_per_GPa": 3.6, "kinetic_energy_and_motion": "O 99%; bends WO₆ groups"}, {"frequency_cm-1": 561, "symmetry": "Bu", "allowed_in": "infrared", "gruneisen_parameter": 0.99, "slope_cm-1_per_GPa": 3.4, "kinetic_energy_and_motion": "O 98%; stretches Y–O"}, {"frequency_cm-1": 561, "symmetry": "Bg", "allowed_in": "Raman", "gruneisen_parameter": 1.12, "slope_cm-1_per_GPa": 3.9, "kinetic_energy_and_motion": "O 99%; bends WO₆ groups"}, {"frequency_cm-1": 576, "symmetry": "Au", "allowed_in": "infrared", "gruneisen_parameter": 0.94, "slope_cm-1_per_GPa": 3.3, "kinetic_energy_and_motion": "O 99%; bends WO₆ groups"}, {"frequency_cm-1": 590, "symmetry": "Bu", "allowed_in": "infrared", "gruneisen_parameter": 1.24, "slope_cm-1_per_GPa": 4.5, "kinetic_energy_and_motion": "O 97%; stretches W–O antisymmetrically"}, {"frequency_cm-1": 591, "symmetry": "Ag", "allowed_in": "Raman", "gruneisen_parameter": 1.32, "slope_cm-1_per_GPa": 4.8, "kinetic_energy_and_motion": "O 98%; stretches Y–O"}, {"frequency_cm-1": 592, "symmetry": "Au", "allowed_in": "infrared", "gruneisen_parameter": 1.21, "slope_cm-1_per_GPa": 4.4, "kinetic_energy_and_motion": "O 98%; stretches Y–O"}, {"frequency_cm-1": 593, "symmetry": "Bg", "allowed_in": "Raman", "gruneisen_parameter": 1.04, "slope_cm-1_per_GPa": 3.8, "kinetic_energy_and_motion": "O 97%; bends WO₆ groups"}, {"frequency_cm-1": 620, "symmetry": "Ag", "allowed_in": "Raman", "gruneisen_parameter": 0.98, "slope_cm-1_per_GPa": 3.7, "kinetic_energy_and_motion": "O 97%; bends WO₆ groups"}, {"frequency_cm-1": 622, "symmetry": "Au", "allowed_in": "infrared", "gruneisen_parameter": 1.02, "slope_cm-1_per_GPa": 3.9, "kinetic_energy_and_motion": "O 98%; stretches Y–O"}, {"frequency_cm-1": 639, "symmetry": "Bg", "allowed_in": "Raman", "gruneisen_parameter": 1.12, "slope_cm-1_per_GPa": 4.4, "kinetic_energy_and_motion": "O 96%; stretches W–O antisymmetrically"}, {"frequency_cm-1": 643, "symmetry": "Bu", "allowed_in": "infrared", "gruneisen_parameter": 0.89, "slope_cm-1_per_GPa": 3.5, "kinetic_energy_and_motion": "O 96%; stretches W–O antisymmetrically"}, {"frequency_cm-1": 664, "symmetry": "Ag", "allowed_in": "Raman", "gruneisen_parameter": 1.04, "slope_cm-1_per_GPa": 4.2, "kinetic_energy_and_motion": "O 97%; stretches W–O antisymmetrically"}, {"frequency_cm-1": 668, "symmetry": "Bg", "allowed_in": "Raman", "gruneisen_parameter": 0.93, "slope_cm-1_per_GPa": 3.8, "kinetic_energy_and_motion": "O 90%; stretches W–O antisymmetrically"}, {"frequency_cm-1": 683, "symmetry": "Au", "allowed_in": "infrared", "gruneisen_parameter": 0.94, "slope_cm-1_per_GPa": 3.9, "kinetic_energy_and_motion": "O 95%; stretches W–O antisymmetrically"}, {"frequency_cm-1": 691, "symmetry": "Bg", "allowed_in": "Raman", "gruneisen_parameter": 0.93, "slope_cm-1_per_GPa": 3.9, "kinetic_energy_and_motion": "O 94%; stretches W–O antisymmetrically"}, {"frequency_cm-1": 707, "symmetry": "Ag", "allowed_in": "Raman", "gruneisen_parameter": 0.85, "slope_cm-1_per_GPa": 3.7, "kinetic_energy_and_motion": "O 92%; stretches W–O antisymmetrically"}, {"frequency_cm-1": 725, "symmetry": "Bu", "allowed_in": "infrared", "gruneisen_parameter": 0.79, "slope_cm-1_per_GPa": 3.5, "kinetic_energy_and_motion": "O 96%; stretches W–O antisymmetrically"}, {"frequency_cm-1": 777, "symmetry": "Au", "allowed_in": "infrared", "gruneisen_parameter": 0.76, "slope_cm-1_per_GPa": 3.6, "kinetic_energy_and_motion": "O 93%; stretches W–O antisymmetrically"}, {"frequency_cm-1": 833, "symmetry": "Bg", "allowed_in": "Raman", "gruneisen_parameter": 0.66, "slope_cm-1_per_GPa": 3.4, "kinetic_energy_and_motion": "O 99%; stretches W–O"}, {"frequency_cm-1": 833, "symmetry": "Ag", "allowed_in": "Raman", "gruneisen_parameter": 0.69, "slope_cm-1_per_GPa": 3.5, "kinetic_energy_and_motion": "O 99%; stretches W–O symmetrically"}, {"frequency_cm-1": 836, "symmetry": "Bu", "allowed_in": "infrared", "gruneisen_parameter": 0.71, "slope_cm-1_per_GPa": 3.6, "kinetic_energy_and_motion": "O 99%; stretches W–O"}, {"frequency_cm-1": 837, "symmetry": "Au", "allowed_in": "infrared", "gruneisen_parameter": 0.67, "slope_cm-1_per_GPa": 3.4, "kinetic_energy_and_motion": "O 98%; stretches W–O"}], "bulk_modulus_GPa": 163, "percent_change_of_axes_for_1_percent_of_volume": {"a": 0.37, "b": 0.27, "c": 0.32}}, "structure": {"cell": {"a": 7.621, "b": 5.339, "c": 11.363, "beta": 104.45}, "sites": [["Y", "2e", 0, 0.182, 0.25], ["Y", "2f", 0.5, 0.2374, 0.25], ["Y", "4g", 0.2985, 0.3113, 0.9222], ["W", "4g", 0.221, 0.2469, 0.613], ["O", "4g", 0.0094, 0.1418, 0.8883], ["O", "4g", 0.1346, 0.3482, 0.4525], ["O", "4g", 0.2103, 0.4872, 0.2281], ["O", "4g", 0.2849, 0.037, 0.7712], ["O", "4g", 0.3516, 0.0208, 0.0702], ["O", "4g", 0.437, 0.4627, 0.6036]], "relaxed_in": "r²SCAN", "starting_structure": "a calculated one from the Materials Project"}, "ground_state": {"method": "r²SCAN", "program": "dft", "energy_above_hull_meV_per_atom": 0, "magnetic_order": "none"}, "notes_on_the_results": {"notes": ["A separate calculation of its harmonic spectrum, by frozen waves, found no imaginary mode at its own wavevectors."]}, "run_times": {"this_property": ["r²SCAN relaxation in a fixed cell, 7 runs (36 atoms, 96 k-points): from 29 s (3 steps) to 56 s (6 steps) on 16 vCPUs (AMD EPYC), summing to 5.3 min.", "r²SCAN DFPT Γ-point phonons with their ground state, 3 runs (36 atoms, 18 k-points): 68 to 88 s each on 16 vCPUs (AMD EPYC), summing to 3.8 min.", "Together these used 2.4 vCPU-hours."]}}